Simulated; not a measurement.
{"formula": "YPt2AlSi", "space_group": "P4/nmm", "property": "electric field gradients and quadrupole couplings", "method": {"name": "r²SCAN", "program": "dft", "known_error": "These runs use's own PAW data, which differ from the ground state's."}, "notes": ["The gradients are for atoms at rest. Vzz is the tensor's principal value of largest size. A coupling is the size of eQVzz/h, for the isotope's tabulated quadrupole moment Q (Stone, IAEA, INDC(NDS)-0833, 2021). A site's number counts its element's sites in the structure's order.", "Spin–orbit coupling is left out, which can move the gradients at and beside Pt. In our tests it moved some heavy elements' by next to nothing, and Bi's in Bi₂Se₃ by over half."], "caution": "Some of these results are doubtful; see the notes after them.", "values": {"sites": {"Y": {"Vzz_1e21_V_per_m2": 4.27, "asymmetry": 0.0}, "Pt1": {"Vzz_1e21_V_per_m2": -2.39, "asymmetry": 0.0, "Vzz_axis": "along c"}, "Pt2": {"Vzz_1e21_V_per_m2": 2.0, "asymmetry": 0.0, "Vzz_axis": "along c (towards a neighbouring Si)"}, "Al": {"Vzz_1e21_V_per_m2": -0.28, "asymmetry": 0.0, "isotope": "27Al", "quadrupole_coupling_size_MHz": 0.998, "highest_NQR_line_MHz": 0.299}, "Si": {"Vzz_1e21_V_per_m2": -1.27, "asymmetry": 0.0}}}, "structure": {"origin_choice": 2, "cell": {"a": 4.148, "c": 10.272}, "sites": [["Y", "2c", 0.25, 0.25, 0.2465], ["Pt", "2a", 0.75, 0.25, 0], ["Pt", "2c", 0.25, 0.25, 0.6418], ["Al", "2b", 0.75, 0.25, 0.5], ["Si", "2c", 0.25, 0.25, 0.8698]], "relaxed_in": "r²SCAN", "starting_structure": "a calculated one from the Open Quantum Materials Database"}, "ground_state": {"method": "r²SCAN", "program": "dft", "energy_above_hull_meV_per_atom": 4, "magnetic_order": "none"}, "notes_on_the_results": {"notes": ["By Löwdin's projections in the DFT code, Pt1's d orbitals hold 8.99 electrons, and dxy + dx²−y² − (dxz + dyz)/2 − dz² is −0.02, with z along the axis of Vzz; Pt2's d orbitals hold 9.02 electrons, and dxy + dx²−y² − (dxz + dyz)/2 − dz² is +0.07, with z along the axis of Vzz. These counts move charge from anions to cations, so they compare only between sites with like neighbours, and to about 0.03 electron. A positive imbalance makes Vzz more positive, but uneven p orbitals, which aren't counted, often outweigh it.", "The gradient at Pt1 and Pt2 is what is left of large parts that cancel.", "At Y, Al and Si, a coarser mesh of k-points may change the gradient by up to a quarter, or by 0.04 × 10²¹ V/m² where it is small.", "We haven't compared a gradient at Pt1 and Pt2 with measurement, so the known error doesn't cover it."]}, "run_times": {"this_property": ["r²SCAN single point with electric field gradients (10 atoms, 2,250 k-points): 2.3 min on 4 vCPUs (Intel Xeon).", "r²SCAN single point with electric field gradients on a coarser k-mesh as a check (10 atoms, 1,024 k-points): 57 s on 4 vCPUs (Intel Xeon).", "r²SCAN single point (10 atoms, 486 k-points): 21 s on 4 vCPUs (AMD EPYC).", "Together these used 14 vCPU-minutes."]}}